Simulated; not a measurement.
{"formula": "CsFeSbCl6", "space_group": "C2", "property": "magnetic ground state among collinear orders", "method": {"name": "r²SCAN+U+rVV10 (U = 2.5 eV on Fe)", "program": "dft", "known_error": "On oxides and halides with a U in our tests, it told rightly whether a magnet has a net moment or is an antiferromagnet in 158 of 184, missed measured ordered moments by 0.3 μB on average, and gave an order to 10 of 11 that really have none. Its competing phases and elements may have used any of our builds. Put on one zero, their energies agreed within 0.13 meV per atom in nine of ten, but about one magnetic run in fifty ended in another state."}, "notes": ["The moments are spins alone, and a site's is that within a sphere whose radius is about 0.4 of its atom's shortest bond.", "A label such as Cl2 counts that element's sites, in the structure's order.", "The values with spin–orbit coupling rest on a further run, with no atom moved and the spins started along c. All the others leave it out.", "In our tests on five chlorides and bromides, the gap in r²SCAN with a U was up to 1.5 eV too narrow.", "With a U, an order of the d orbitals can distort a crystal far more than it really does."], "caution": "Some of these results are doubtful; see the notes after them.", "structure": {"cell": {"a": 6.624, "b": 11.685, "c": 7.683, "beta": 90.32}, "sites": [["Cs", "2a", 0, 0, 0], ["Fe", "2b", 0, 0.3339, 0.5], ["Sb", "2b", 0, 0.6662, 0.5], ["Cl", "4c", 0.126, 0.4873, 0.3065], ["Cl", "4c", 0.1647, 0.1889, 0.311], ["Cl", "4c", 0.1891, 0.8173, 0.309]], "relaxed_in": "r²SCAN+U+rVV10 (U = 2.5 eV on Fe)", "starting_structure": "a calculated one from the Alexandria database"}, "values": {"magnetic_order": "ferromagnetic", "kind_of_order_is_decided_in_this_method": false, "net_moment_μB_per_formula_unit": 4.0, "magnetisation_T": 0.16, "site_moments_μB": {"Fe": 3.62, "Cl2": 0.03, "Cl1": 0.03}, "with_spin_orbit": {"sizes_of_spin_moments_μB": {"Fe": 3.62}, "net_spin_moment_μB_per_formula_unit": 4.0}, "without_it_on_the_same_k_points": {"sizes_of_spin_moments_μB": {"Fe": 3.62}, "net_spin_moment_μB_per_formula_unit": 4.0}, "list_of_orders": [{"order": "spins opposed in none of the Fe–Fe pairs at 6.62 Å, all at 6.72 Å and all at 7.68 Å", "energy_meV_per_magnetic_atom": -0.1}, {"order": "spins opposed in all of the Fe–Fe pairs at 6.62 Å, half at 6.72 Å and none at 7.68 Å", "energy_meV_per_magnetic_atom": -0.1}, {"order": "spins opposed in none of the Fe–Fe pairs at 6.62 Å, all at 6.72 Å and none at 7.68 Å", "energy_meV_per_magnetic_atom": -0.1}, {"order": "spins opposed in all of the Fe–Fe pairs at 6.62 Å, half at 6.72 Å and all at 7.68 Å", "energy_meV_per_magnetic_atom": -0.1}, {"order": "parallel spins", "energy_meV_per_magnetic_atom": 0}]}, "ground_state": {"method": "r²SCAN+U+rVV10", "program": "dft", "energy_above_hull_meV_per_atom": 66}, "notes_on_the_results": {"notes": ["By their coarse meshes of k-points, the list's energies can be several meV off.", "The lowest orders that were compared lie within 1 meV per magnetic atom of each other, so in this method the crystal would order only below about 10 K, if at all, unless other pairs of spins couple more strongly.", "The crystal's relaxation began in space group P312 with 9 atoms in the primitive cell, and didn't keep that symmetry.", "The magnetic order is undecided, since the lowest states are too close to rank with confidence. One of them has opposed spins and no net moment, and the values are for another.", "No state is clearly lower than this one, of those found from seven collinear starts. The list's distances and energies, per Fe, are from rougher runs with fewer k-points, on the structure relaxed from parallel spins. With the full k-points, and relaxed only where that promised a gain, the best other state lies 0.1 meV per Fe lower. That is so slight that parallel spins are shown by convention. In the rougher runs, an opposed order at −0.1 meV per Fe has a gap in r²SCAN+U+rVV10 that is 0.13 eV wider than parallel spins'. The list leaves out further states, from 0.0 up.", "The electrons with a U may settle in several states, and this is the lowest that a search found in this cell. The orbitals with a U have less symmetry than the starting structure, and the atoms were free to follow. A run that starts from free atoms' orbitals, with high parallel spins, ends instead in another insulating state. That lies 4 meV per atom above the lowest state that a search of the orbitals finds, with both on a starting guess that a learned potential had relaxed and DFT hadn't."]}}